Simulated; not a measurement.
{"formula": "Pm6UO12", "space_group": "R-3", "property": "refractive index and optical absorption", "method": {"name": "r²SCAN by independent particles, moved to HSE06's gap, without excitons, local fields, phonons or spin–orbit coupling", "program": "our DFT code", "known_error": "We have no test with 4f electrons held in the core, and in our tests on 54 other crystals with direct gaps over 1.2 eV, it missed the refractive index measured below the gap by 3% on average."}, "notes": ["The onsets share the error of HSE06's gap. In our three tests on gaps that end in an empty f level, HSE06 without spin–orbit coupling lay 0 to 1.1 eV above the measured optical gap.", "Coordinates of k are in the reciprocal axes of the conventional cell.", "The remaining notes are on the crystal's structure and ground state.", "Pm is calculated as trivalent, with its 4f electrons held in the core, so their moment and levels are left out. Its PAW file is pslibrary's, regenerated with an added f projector that was set by agreement with VASP.", "Where empty 5f levels set the gap, that in r²SCAN can be far narrower than a hybrid functional's, and we haven't tested it against measurement.", "With spin–orbit coupling a gap in r²SCAN is usually too narrow, so it needn't be nearer the real one than the gap without.", "The ground state's values with spin–orbit coupling are our DFT code's without it, plus the changes that VASP finds in r²SCAN, since our DFT code can't add it with our PAW files that hold 4f electrons in the core."], "caution": "Some of these results are doubtful; see the notes after them.", "structure": {"cell": {"a": 10.238, "c": 9.697}, "sites": [["Pm", "18f", 0.0416, 0.2537, 0.643], ["U", "3a", 0, 0, 0], ["O", "18f", 0.0341, 0.2231, 0.4004], ["O", "18f", 0.0397, 0.193, 0.8908]], "relaxed_in": "r²SCAN", "starting_structure": "a calculated one from the Alexandria database"}, "values": {"refractive_index_at_long_wavelengths": 1.98, "electronic_permittivity": 3.93, "refractive_index_at_589_nm": 2.02, "refractive_index_at_589_nm_by_polarisation": {"across c": 2.04, "along c": 1.99}, "birefringence_at_long_wavelengths": 0.046, "birefringence_at_589_nm": 0.049, "abbe_number": 36, "onset_of_direct_absorption_at_1_per_μm_eV": 4.35, "onset_above_band_gap_eV": 0.77, "onset_of_direct_absorption_at_10_per_μm_eV": 4.96, "direct_absorption_at_589_nm_per_μm": 0, "efficiency_of_an_ideal_solar_cell_0.5_μm_thick_by_direct_absorption_percent": 0.2}, "ground_state": {"method": "r²SCAN", "program": "our DFT code", "energy_above_hull_meV_per_atom": 0, "magnetic_order_without_4f_moments": "none"}, "notes_on_the_results": {"notes": ["Every transition is moved up by 1.57 eV, which makes the least direct gap 3.62 eV, as in HSE06. The band gap in HSE06 is 3.58 eV, and without phonons nothing is absorbed between the two.", "The transition across r²SCAN's least direct gap, at a point near k = (0.69, −0.51, 0.2), is forbidden or nearly so: its Kane energy 2|p|²/m is under 0.01 eV. No transition at that point up to 3.0 eV higher has a mean Kane energy of 1 eV.", "Direct absorption that is under 1 per μm, but can still matter in a thick piece, begins at the least direct gap of 3.62 eV.", "Some polarisation reaches 1 per μm at 4.03 eV, but from 4.05 to 4.34 eV none does, and only at 4.35 eV do they all. By axis, it is first reached at 4.35 eV across c and 4.03 eV along c. In between, the strongest absorption falls back to 0.50 per μm, at 4.14 eV.", "Up to 11 eV, the mean ε₂, smoothed by 0.1 eV, has peaks of 1.7 at 5.5 eV and 4.3 at 8.0 eV.", "With an empty 5f shell, the real absorption can begin far under HSE06's gap. UO₃'s begins about 1 eV under it (Wei et al., Chem. Sci. 16, 6744, 2025), and uranyl salts absorb from 2.5 eV (Skrodzki et al., Sci. Rep. 8, 11629, 2018), though our HSE06 gives UO₂F₂ a gap of 5.0 eV. If p, d or f levels of uranium form a band edge, spin–orbit coupling mixes them, which can brighten a weak or forbidden transition, though not one that parity forbids, and can shrink the spread between polarisations. The 4f electrons of Pm are held in the core, so every transition from or to them is missing, and the real crystal can absorb light below these onsets. r²SCAN misplaces the f levels of uranium, so the transitions from or to them are unreliable.", "Spin–orbit coupling, which is left out, narrows the least direct gap by an estimated 0.15 eV, and may move the onsets by as much.", "A weaker band lies below the main absorption, and the onset at 1 per μm may be either's.", "The remaining notes are on the crystal's structure and ground state.", "The ground state's band edges weren't searched for again with spin–orbit coupling, so its gap with that may be too wide."]}, "run_times": {"this_property": ["Our DFT code, HSE06 single point with band energies (19 atoms, 54 k-points, bands at 4 k-points): 4.8 min on 16 vCPUs (Intel Xeon).", "Our DFT code, r²SCAN single point with independent-particle optics, 2 runs (19 atoms, 81 k-points): 44 s (1 k-point for the optics, 71 empty bands) and 34 min (103 empty bands, k·p interpolation between the k-points) on 4 vCPUs (Intel Xeon).", "Together these used 3.6 vCPU-hours."]}}